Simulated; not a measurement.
{"formula": "YScGe", "space_group": "P-62m", "property": "plasma frequency and Fermi velocity", "method": {"name": "r²SCAN", "program": "The DFT code and BoltzTraP2 26.3.1", "known_error": "In our tests on 28 metals, its plasma frequencies missed the measured ones by 13% in the median and were mostly too high, most of all in the magnets Fe and FeSn, at 1.7 and 2.6 times the measured."}, "notes": ["BoltzTraP2 interpolated the bands from 108 irreducible k-points. The sums over the Fermi surface are at 300 K, without spin–orbit coupling. The plasma frequency is Drude's, unscreened. All electrons are taken to have one mean free path λ, which isn't calculated. Correlations that make electrons heavier are left out.", "These are the figures of the magnetic order that is given, and can change much with that order.", "The remaining notes are on the crystal's structure and ground state.", "r²SCAN can give a metal moments that are too large, or that the real one lacks, and can choose the wrong order."], "values": {"plasma_frequency_eV": 1.84, "rms_fermi_velocity_1e5_m_per_s": 2.89, "resistivity_times_mean_free_path_1e-16_ohm_m2": 46.2, "lowest_plasma_frequency_eV": 1.36, "highest_plasma_frequency_eV": 2.53, "resistivity_times_mean_free_path_along_best_axis_1e-16_ohm_m2": 24.8, "resistivity_times_mean_free_path_along_worst_axis_1e-16_ohm_m2": 81.4, "spin_polarisation_of_current_percent": 63}, "structure": {"cell": {"a": 7.568, "c": 4.19}, "sites": [["Y", "3f", 0.4116, 0, 0], ["Sc", "3g", 0.7528, 0, 0.5], ["Ge", "1a", 0, 0, 0], ["Ge", "2d", "1/3", "2/3", 0.5]], "relaxed_in": "r²SCAN", "starting_structure": "a calculated one from the Alexandria database"}, "ground_state": {"method": "r²SCAN", "program": "dft", "energy_above_hull_meV_per_atom": 0, "magnetic_order": "ferromagnetic"}, "notes_on_the_results": {"notes": ["The plasma frequency is 1.36 eV in the ab plane and 2.53 along c, with a root mean square of 1.84.", "The resistivity times λ is 81.4 × 10⁻¹⁶ Ω m² in the ab plane and 24.8 along c, with a harmonic mean of 46.2.", "The mean plasma frequency is 1.66 eV for the majority spin and 0.79 eV for the minority spin, which add in squares. In these sums the two spins have 0.33 and 0.03 states per eV and atom, with root-mean-square velocities of 2.71 and 4.56 × 10⁵ m/s. With one relaxation time, the current's spin polarisation is 63%, in favour of the majority spin."]}, "run_times": {"this_property": ["r²SCAN single point with band energies, 3 runs (9 atoms, 588 k-points, spin-polarised): from 25 s (bands at 42 k-points) to 48 s (bands at 320 k-points) on 16 vCPUs (AMD EPYC), summing to 1.7 min.", "BoltzTraP2, band interpolation and Boltzmann transport, 2 runs (9 atoms, 12 bands): 3 s (108 irreducible k-points) and 4 s (42 irreducible k-points) on 4 vCPUs (AMD EPYC).", "Together these used 27 vCPU-minutes."]}}